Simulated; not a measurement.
{"formula": "La2Pt4GeSi3", "space_group": "P-4m2", "property": "relaxed structure and formation energy", "method": {"name": "r²SCAN", "program": "our DFT code", "known_error": "On alloys and other crystals with few anions or none in our tests, it missed measured formation enthalpies by 0.05 eV per atom and volumes by 1.5% on average. Its competing phases and elements may have used any of our builds. Put on one zero, their energies agreed within 0.13 meV per atom in nine of ten, but about one magnetic run in fifty ended in another state."}, "notes": ["A learned potential took the relaxation's first steps, and DFT finished it. No distortion of lower symmetry was looked for, except any that an order of spins or orbitals brings, so the crystal may be unstable against one.", "The values with spin–orbit coupling rest on a further run, with no atom moved. All the others leave it out. In our tests on six compounds, our DFT code and VASP differed by 0.01 eV per atom on average in the coupling's effect on the formation energy.", "The hull is built from a list of measured and predicted phases of these elements, in the same method. Most of those were relaxed by a learned potential and then loosely by DFT, which in a few left the potential's cell as it was.", "In our tests the cohesive energies of 22 transition metals missed by 0.4 eV per atom on average, and a compound carries its elements' errors in proportion.", "The states at the Fermi level are averaged over about 0.1 eV.", "A label such as Pt1 counts that element's sites, in the structure's order.", "The formation energy is relative to double hcp La, fcc Pt, diamond Ge and diamond Si.", "Our list of phases has no other structure of this formula, so none was compared."], "values": {"formation_energy_eV_per_atom": -1.146, "energy_above_hull_meV_per_atom": 7, "cohesive_energy_eV_per_atom": 5.99, "band_gap_eV": 0.0, "states_at_fermi_level_per_eV_per_atom": 0.48, "unenhanced_sommerfeld_coefficient_mJ_per_K2_per_mol_of_atoms": 1.12, "density_g_per_cm3": 10.87, "volume_Å3_per_atom": 18.57, "magnetic_order": "none", "formation_energy_with_spin_orbit_eV_per_atom": -1.133, "band_gap_with_spin_orbit_eV": 0.0, "states_at_fermi_level_with_spin_orbit_per_eV_per_atom": 0.47, "dimensions_of_bonding": 3, "is_polar": false, "nearest_neighbours_Å": {"Pt–Si": 2.45, "Pt–Ge": 2.49, "La–Ge": 3.24}, "neighbours": {"La": "2 Ge at 3.24 Å, 6 Si (2 at 3.24 and 4 at 3.32 Å) and 8 Pt (4 at 3.29 and 4 at 3.32 Å) [1 more Si at 3.75 Å]", "Pt1 and Pt2": "4 Si at 2.50 Å, 4 Pt at 3.07 Å and 4 La at 3.32 Å", "Pt3": "3 Si (1 at 2.45 and 2 at 2.49 Å), 2 Ge at 2.49 Å and 4 La at 3.29 Å", "Ge": "4 Pt at 2.49 Å, 4 Si at 3.07 Å and 4 La at 3.24 Å", "Si1": "4 Pt at 2.49 Å, 4 Ge at 3.07 Å and 4 La at 3.24 Å", "Si2": "5 Pt (1 at 2.45 and 4 at 2.50 Å) and 4 La at 3.32 Å [1 more La at 3.75 Å]"}, "shortest_distances_of_other_pairs_Å": {"Si–Si": 3.95}, "lowest_mixture_of_other_formulas": [{"formula": "LaPt2Si2", "space_group": "P4/nmm", "share_of_atoms": 0.5, "formation_energy_eV_per_atom": -1.189, "structure_is_from": "the Materials Project"}, {"formula": "LaPt2GeSi", "space_group": "P4/nmm", "share_of_atoms": 0.5, "formation_energy_eV_per_atom": -1.117, "structure_is_from": "OQMD"}], "energy_above_that_mixture_meV_per_atom": 7}, "structure": {"cell": {"a": 4.344, "c": 9.84}, "sites": [["La", "2g", 0, 0.5, 0.2553], ["Pt", "1a", 0, 0, 0], ["Pt", "1b", 0.5, 0.5, 0], ["Pt", "2g", 0, 0.5, 0.6245], ["Ge", "1c", 0.5, 0.5, 0.5], ["Si", "1d", 0, 0, 0.5], ["Si", "2g", 0, 0.5, 0.8739]], "relaxed_in": "r²SCAN", "before_relaxation": {"source": "a calculated one from the Alexandria database", "space_group": "P-4m2", "cell": {"a": 4.358, "c": 9.909}, "sites": [["La", "2g", 0, 0.5, 0.2533], ["Pt", "1a", 0, 0, 0], ["Pt", "1b", 0.5, 0.5, 0], ["Pt", "2g", 0, 0.5, 0.627], ["Ge", "1c", 0.5, 0.5, 0.5], ["Si", "1d", 0, 0, 0.5], ["Si", "2g", 0, 0.5, 0.8737]]}}, "notes_on_the_results": {"notes": ["No lower state came from starting with parallel or opposed spins."]}, "run_times": {"relaxation_and_ground_state": ["The learned potential PET-MAD, first guess at the structure, which DFT may not use (10 atoms): 13 s on 4 vCPUs (AMD EPYC).", "Our DFT code, r²SCAN single point, 9 runs (10 atoms): from 12 s (192 k-points, light settings) to 23 s (192 k-points, spin-polarised, light settings) on 4 vCPUs (AMD EPYC), summing to 2.6 min.", "Our DFT code, r²SCAN single point, 3 runs (20 atoms, spin-polarised, light settings): from 16 s (98 k-points) to 32 s (128 k-points) on 16 vCPUs (AMD EPYC), summing to 68 s.", "Our DFT code, r²SCAN relaxation (10 atoms, 196 k-points, 4 steps): 26 s on 4 vCPUs (AMD EPYC).", "Our DFT code, r²SCAN single point with band energies (10 atoms, 256 k-points, bands at 126 k-points): 13 s on 16 vCPUs (AMD EPYC).", "Our DFT code, r²SCAN single point with density of states (10 atoms, 147 k-points, 1,176-point k-mesh for the density of states): 24 s on 4 vCPUs (AMD EPYC).", "Our DFT code, r²SCAN+SOC single point with density of states (10 atoms, 147 k-points, 1,176-point k-mesh for the density of states): 40 s on 16 vCPUs (AMD EPYC).", "Together these used 47 vCPU-minutes."]}}